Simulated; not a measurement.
{"formula": "ScRhIrSn", "space_group": "I-4m2", "property": "optical response and colour of a metal", "method": {"name": "r²SCAN", "program": "dft", "known_error": "In our tests on 21 metals, its reflectance near 633 nm missed the measured one by 4 percentage points in the median, but by 19 to 28 in copper, TiN and AuAl₂, and in an earlier test by 38 in VN."}, "notes": ["The spectrum is that of independent particles, without local fields or spin–orbit coupling. The free electrons' damping isn't calculated, but taken as 0.1 eV. The transitions between bands are smeared by 0.1 eV, and their lifetimes, which would smooth peaks and dips, are left out.", "A reflectance is a flat surface's at normal incidence, and the colour is that of its mirror reflection in daylight. They and ε are means over polarisations. The film is free-standing and has that mean ε, and the sunlight is AM1.5G. The sphere is far smaller than the wavelength, and a value for a range is a mean over photon energy.", "The lowest plasmon is taken as the first energy at which ε₁ rises through zero with an ε₂ under 2, or under 5 if that zero is sharp. The strongest peak of energy loss can lie far higher. Over 8 eV ε₁ often grazes zero, so the plasmon can be many eV wide, and another zero could have counted. Its energy hasn't been tested against measurement."], "caution": "Some of these results are doubtful; see the notes after them.", "values": {"unscreened_plasma_energy_of_free_electrons_eV": 5.06, "least_unscreened_plasma_energy_over_polarisations_eV": 2.38, "polarisation_of_plasmon_and_onset": "along c", "lowest_plasmon_eV": 14.06, "interband_onset_eV": null, "reflectance_percent": {"450 nm": 44, "550 nm": 46, "633 nm": 53, "650 nm": 55}, "permittivity_at_633_nm": {"ε1": 7.3, "ε2": 18}, "interband_ε2": {"0.5 eV": 9.4, "0.75 eV": 10, "1 eV": 16, "1.25 eV": 15, "1.5 eV": 15, "2 eV": 18, "3 eV": 16, "5 eV": 13}, "colour_CIELAB": {"L*": 74, "a*": 4, "b*": 2, "C*": 4}, "sunlight_absorbed_by_an_opaque_piece_percent": 45, "daylight_through_a_10_nm_film_percent": 25, "width_of_hyperbolic_range_eV": 0.88, "absorption_of_a_small_sphere_in_water_um2_per_um3": {"400 to 700 nm": 15, "700 to 1350 nm": 3.6}, "mean_interband_ε2_from_800_to_2500_nm": 13}, "structure": {"cell": {"a": 4.312, "c": 7.086}, "sites": [["Sc", "2a", 0, 0, 0], ["Rh", "2c", 0, 0.5, 0.25], ["Ir", "2d", 0, 0.5, 0.75], ["Sn", "2b", 0, 0, 0.5]], "relaxed_in": "r²SCAN", "starting_structure": "a calculated one from the Alexandria database"}, "ground_state": {"method": "r²SCAN", "program": "dft", "energy_above_hull_meV_per_atom": 0, "magnetic_order": "none"}, "notes_on_the_results": {"notes": ["The free electrons' plasma energy is 5.06 eV (2.4 across c and 8.1 along c). The plasmon is given for light polarised along c, where the crystal conducts best. That polarisation's ε₁ first rises through zero at 2.18 eV, but with an ε₂ of 6.8 that is too damped to count as a plasmon. The lowest zero that is sharp, or has little loss, is the plasmon at 14.06 eV.", "Up to 8 eV, the mean ε₂ of the transitions between bands has local peaks of 18 at 2.0 eV and 15 at 4.6 eV. For light polarised along c, the ε₂ of the transitions between bands is already over 1 at 0.3 eV, the lowest energy that is looked at, so no onset is given. A clear window, in which it stays under 1 just above the plasmon, is looked for only where the plasmon lies under 5 eV.", "At 633 nm, by axis, ε is 13 + 24i across c and −4.7 + 6.4i along c. Depending on the polarisation, it reflects 52% across c and 56% along c, a contrast of 4 points.", "Between 0.5 and 5 eV, a small sphere of it in water absorbs with its most prominent peak at 3.37 eV, where its cross-section for each volume is 24 μm² per μm³ and ε is 0.64 + 12i for the polarisation that absorbs most. By 5 eV that cross-section has risen further, to 41. The sphere's plasmon needs ε₁ near −3.5 and a small ε₂.", "From 0.63 eV to 1.51 eV the crystal is hyperbolic: ε₁ is negative for one polarisation and positive for another, and in both larger in size than ε₂. The loss matters least at 0.84 eV, where ε is 22 + 15i across c and −73 + 17i along c. Its lower end is set by the positive ε₁, and just beyond it ε is 16 + 16i across c. Its upper end is set by the positive ε₁, and just beyond it ε is 20 + 20i across c.", "Its free electrons move almost only along one direction. Such a metal often opens a gap by a Peierls distortion, which needs a larger cell or less symmetry than the relaxation allows."]}, "run_times": {"this_property": ["r²SCAN single point with independent-particle optics (4 atoms, 864 k-points, 36 empty bands): 4.2 min on 4 vCPUs (AMD EPYC)."]}}